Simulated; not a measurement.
{"formula": "Zr7Ir3", "space_group": "P6_3mc", "property": "electric field gradients and quadrupole couplings", "method": {"name": "r²SCAN", "program": "dft", "known_error": "These runs use's own PAW data, which differ from the ground state's."}, "notes": ["The gradients are for atoms at rest. Vzz is the tensor's principal value of largest size. A coupling is the size of eQVzz/h, for the isotope's tabulated quadrupole moment Q (Stone, IAEA, INDC(NDS)-0833, 2021). A site's number counts its element's sites in the structure's order.", "Spin–orbit coupling is left out, which can move the gradients at and beside Ir. In our tests it moved some heavy elements' by next to nothing, and Bi's in Bi₂Se₃ by over half."], "caution": "Some of these results are doubtful; see the notes after them.", "structure": {"cell": {"a": 9.231, "c": 5.743}, "sites": [["Zr", "2b", "1/3", "2/3", 0], ["Zr", "6c", 0.1322, 0.8678, 0.195], ["Zr", "6c", 0.4633, 0.5367, 0.4885], ["Ir", "6c", 0.1891, 0.8109, 0.745]], "relaxed_in": "r²SCAN", "starting_structure": "a calculated one from the Alexandria database"}, "values": {"sites": {"Zr1": {"Vzz_1e21_V_per_m2": 2.48, "asymmetry": 0.0, "isotope": "91Zr", "quadrupole_coupling_size_MHz": 10.5, "highest_NQR_line_MHz": 3.16}, "Zr2": {"Vzz_1e21_V_per_m2": -10.5, "asymmetry": 0.92, "isotope": "91Zr", "quadrupole_coupling_size_MHz": 44.5, "highest_NQR_line_MHz": 11.9}, "Zr3": {"Vzz_1e21_V_per_m2": -5.56, "asymmetry": 0.67, "isotope": "91Zr", "quadrupole_coupling_size_MHz": 23.7, "highest_NQR_line_MHz": 6.62}, "Ir": {"Vzz_1e21_V_per_m2": 41.0, "asymmetry": 0.25, "Vzz_axis": "at 49° to its shortest bond (to Zr)", "isotope": "191Ir", "quadrupole_coupling_size_MHz": 810, "highest_NQR_line_MHz": 409}}}, "ground_state": {"method": "r²SCAN", "program": "dft", "energy_above_hull_meV_per_atom": 28, "magnetic_order": "none"}, "notes_on_the_results": {"notes": ["By Löwdin's projections in the DFT code, Ir's d orbitals hold 8.00 electrons, and dxy + dx²−y² − (dxz + dyz)/2 − dz² is −0.01, with z along the axis of Vzz. These counts move charge from anions to cations, so they compare only between sites with like neighbours, and to about 0.03 electron. A positive imbalance makes Vzz more positive, but uneven p orbitals, which aren't counted, often outweigh it.", "The gradient at Ir is less sure than the known error says.", "At Zr1, Zr2 and Zr3, a coarser mesh of k-points may change the gradient by up to a quarter, or by 0.04 × 10²¹ V/m² where it is small.", "Where the asymmetry is near 1, Vzz's sign and axis say little."]}, "run_times": {"this_property": ["r²SCAN single point with electric field gradients (20 atoms, 539 k-points): 3.5 min on 4 vCPUs (Intel Xeon).", "r²SCAN single point with electric field gradients on a coarser k-mesh as a check (20 atoms, 324 k-points): 58 s on 4 vCPUs (Intel Xeon).", "r²SCAN single point (20 atoms, 324 k-points): 43 s on 16 vCPUs (Intel Xeon).", "Together these used 29 vCPU-minutes."]}}